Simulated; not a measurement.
{"formula": "ZnC4N6", "space_group": "Pnma", "property": "dielectric response", "method": {"name": "r²SCAN perturbation theory for the field, and r²SCAN+rVV10 finite displacements for the vibrations, at 0 K", "program": "dft", "known_error": "In our tests against measurements, in r²SCAN, electronic permittivities of main-group and closed-shell compounds were typically 4% too high (65 crystals), and static ones under 20 were 4% off (85, mostly measured at room temperature)."}, "notes": ["The indices and the reflectance, at normal incidence, hold well below the gap and above the vibrations, and the polarisability is by Clausius and Mossotti's relation. A single permittivity is a mean over directions, and the single index and the reflectance follow from the mean electronic permittivity. The principal indices are listed lowest first, and the birefringence is their spread.", "Tensors have x along a and y in the plane of a and b, and a Born tensor is that of the atom at its site's listed position, with a row for each direction of the field. An element's sites are numbered in the structure's order.", "The listed frequencies are harmonic, at Γ and transverse, with each degenerate set given once, and a negative one is imaginary. Stability away from Γ wasn't calculated.", "The remaining notes are on the crystal's structure and ground state.", "The gap in r²SCAN+rVV10 is typically 20 to 30% too narrow, by our tests."], "caution": "Some of these results are doubtful; see the notes after them.", "values": {"static_permittivity": 4.18, "electronic_permittivity": 2.76, "ionic_permittivity": 1.42, "refractive_index": 1.66, "principal_refractive_indices": [1.46, 1.746, 1.757], "birefringence": 0.296, "reflectance_below_the_gap": 0.062, "electronic_polarisability_Å3_per_formula_unit": 14.5, "static_permittivity_tensor": [[4.69, 0, 0], [0, 5.13, 0], [0, 0, 2.71]], "electronic_permittivity_tensor": [[3.09, 0, 0], [0, 3.05, 0], [0, 0, 2.13]], "born_charges_e": [{"site": "Zn", "mean": 2.38, "tensor": [[2.63, 0, -0.01], [0, 2.72, 0], [0.02, 0, 1.8]]}, {"site": "C1", "mean": 1.5, "tensor": [[3.55, 0, 1.03], [0, 0.41, 0], [0.58, 0, 0.56]]}, {"site": "C2", "mean": 1.54, "tensor": [[3.47, 0, -1.26], [0, 0.42, 0], [-0.75, 0, 0.74]]}, {"site": "C3", "mean": 1.49, "tensor": [[0.53, -0.58, -0.09], [-1.21, 3.45, 0.55], [-0.13, 0.37, 0.48]]}, {"site": "N1", "mean": -1.3, "tensor": [[-2.54, 0, -0.75], [0, -0.64, 0], [-0.44, 0, -0.74]]}, {"site": "N2", "mean": -1.58, "tensor": [[-0.53, 0, 0.17], [0, -3.77, 0], [0.23, 0, -0.44]]}, {"site": "N3", "mean": -1.62, "tensor": [[-3.8, 0, 0.1], [0, -0.29, 0], [0.06, 0, -0.76]]}, {"site": "N4", "mean": -1.31, "tensor": [[-2.54, 0, 0.64], [0, -0.66, 0], [0.36, 0, -0.73]]}, {"site": "N5", "mean": -1.3, "tensor": [[-0.66, 0.22, -0.03], [0.54, -2.54, 0.4], [-0.04, 0.27, -0.7]]}], "infrared_active_frequencies_cm-1": [27, 45, 60, 65, 76, 80, 103, 103, 127, 138, 150, 168, 182, 212, 221, 225, 230, 237, 244, 282, 284, 343, 352, 352, 501, 514, 514, 515, 521, 527, 529, 552, 654, 655, 662, 667, 998, 1001, 1003, 1005, 1476, 1493, 1493, 2267, 2274, 2278, 2328, 2332, 2353, 2355], "permittivity_that_each_adds": [0.0, 0.11, 0.0, 0.0, 0.07, 0.0, 0.0, 0.01, 0.0, 0.01, 0.19, 0.33, 0.0, 0.0, 0.01, 0.09, 0.01, 0.02, 0.02, 0.03, 0.03, 0.12, 0.0, 0.1, 0.03, 0.0, 0.0, 0.01, 0.01, 0.0, 0.02, 0.0, 0.01, 0.02, 0.0, 0.0, 0.0, 0.0, 0.0, 0.0, 0.01, 0.01, 0.0, 0.08, 0.08, 0.0, 0.0, 0.0, 0.0, 0.0], "other_optical_frequencies_cm-1": [-17, -15, -14, 18, 33, 39, 43, 51, 52, 52, 58, 66, 73, 79, 80, 81, 102, 111, 114, 120, 136, 154, 155, 157, 160, 161, 169, 178, 201, 220, 226, 233, 240, 244, 281, 285, 341, 342, 343, 352, 353, 502, 503, 505, 515, 515, 515, 517, 518, 521, 527, 532, 532, 534, 552, 555, 556, 654, 660, 660, 661, 999, 999, 1002, 1004, 1475, 1475, 1476, 1494, 1494, 2248, 2249, 2268, 2287, 2290, 2326, 2328, 2346, 2350], "highest_polar_longitudinal_frequency_cm-1": 2369}, "measured": ["Measured on Zn(N(CN)2)2 (phase not stated): refractive index 1.445 (single crystal, at 589 nm, least principal value).", "Measured on Zn(N(CN)2)2 (phase not stated): refractive index 1.702 (single crystal, at 589 nm, greatest principal value).", "Measured on Zn(N(CN)2)2 (phase not stated): refractive index 1.698 (single crystal, at 589 nm, middle principal value)."], "structure": {"cell": {"a": 7.659, "b": 7.6, "c": 11.332}, "sites": [["Zn", "4c", 0.2163, 0.25, 0.1558], ["C", "4c", 0.0643, 0.25, 0.478], ["C", "4c", 0.3627, 0.25, 0.4724], ["C", "8d", 0.2258, 0.1007, 0.7755], ["N", "4c", 0.0042, 0.25, 0.0649], ["N", "4c", 0.1612, 0.25, 0.8039], ["N", "4c", 0.2155, 0.25, 0.5259], ["N", "4c", 0.4188, 0.25, 0.0525], ["N", "8d", 0.2261, 0.0425, 0.2569]], "relaxed_in": "r²SCAN+rVV10", "starting_structure": "a measured one from the Crystallography Open Database"}, "ground_state": {"method": "r²SCAN+rVV10", "program": "dft", "energy_above_hull_meV_per_atom": 293, "magnetic_order": "none"}, "notes_on_the_results": {"notes": ["Light that passes straight through the layers has indices of 1.746 and 1.757, which differ by 0.011.", "Of the 1.42 that the ions add to the mean permittivity, 0.33 comes from the vibration at 168 cm⁻¹ (kinetic energy 69% N and 23% Zn), 0.19 from that at 150 cm⁻¹ (61% N, 22% Zn and 17% C) and 0.12 from that at 343 cm⁻¹ (46% N, 28% Zn and 26% C).", "The lowest optical vibration's kinetic energy is 61% N and 30% C, and the highest one's 66% C and 34% N.", "The lowest frequency is too near zero to tell whether the crystal would distort, since for such a vibration a real one under 34 cm⁻¹ can't be told from an imaginary one.", "By site, the lowest vibration's kinetic energy is 25% N3, 14% C2, 14% C1, 13% N5, 12% N1 and 11% N4.", "The structure's symmetry forbids piezoelectricity."]}, "run_times": {"this_property": ["r²SCAN+rVV10 finite-difference Γ-point phonons with their ground state (44 atoms, 18 k-points): 28 min on 16 vCPUs (AMD EPYC).", "r²SCAN DFPT permittivity and Born charges with their ground state (44 atoms, 18 k-points, 32-point k-mesh for the field's response in a reduced basis): 4.0 min on 16 vCPUs (AMD EPYC).", "Together these used 8.6 vCPU-hours."]}}